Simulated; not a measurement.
{"formula": "V4Mn2Ga3C3", "space_group": "C2/c", "property": "electric field gradients and quadrupole couplings", "method": {"name": "r²SCAN", "program": "dft", "known_error": "In our tests on 74 crystals, none a known magnet or with a U, 83 quadrupole couplings lay typically 10% from the measured ones, but small ones can be far off, and in four salts with nearly degenerate d orbitals Fe's Mössbauer splittings were mostly 1.6 to 3 times too large."}, "notes": ["The gradients are for atoms at rest. Vzz is the tensor's principal value of largest size. A coupling is the size of eQVzz/h, for the isotope's tabulated quadrupole moment Q (Stone, IAEA, INDC(NDS)-0833, 2021). A site's number counts its element's sites in the structure's order.", "The gradients are those of the magnetic state, whose order, uneven filling of the orbitals or slight distortion can give a site a gradient or an asymmetry that the structure's symmetry forbids. Where it makes a site's atoms differ, the largest is given. An NQR line leaves out the hyperfine field of that order, which would split it.", "The remaining notes are on the crystal's structure and ground state.", "r²SCAN can give a metal moments that are too large, or that the real one lacks, and can choose the wrong order."], "structure": {"cell": {"a": 8.746, "b": 5.035, "c": 13.134, "beta": 103.03}, "sites": [["V", "8f", 0.1118, 0.0873, 0.085], ["V", "8f", 0.2231, 0.082, 0.4149], ["Mn", "8f", 0.0512, 0.4179, 0.9093], ["Ga", "4e", 0, 0.9227, 0.25], ["Ga", "8f", 0.1686, 0.4158, 0.2505], ["C", "4c", 0.25, 0.25, 0], ["C", "8f", 0.0842, 0.2476, 0.5001]], "relaxed_in": "r²SCAN", "starting_structure": "a calculated one from the Open Quantum Materials Database"}, "values": {"sites": {"V1": {"Vzz_1e21_V_per_m2": 1.16, "asymmetry": 0.78, "isotope": "51V", "quadrupole_coupling_size_MHz": 1.45, "highest_NQR_line_MHz": 0.291}, "V2": {"Vzz_1e21_V_per_m2": 1.06, "asymmetry": 0.67, "isotope": "51V", "quadrupole_coupling_size_MHz": 1.33, "highest_NQR_line_MHz": 0.272}, "Mn": {"Vzz_1e21_V_per_m2": 1.23, "asymmetry": 0.57, "isotope": "55Mn", "quadrupole_coupling_size_MHz": 9.83, "highest_NQR_line_MHz": 2.79}, "Ga1": {"Vzz_1e21_V_per_m2": -12.7, "asymmetry": 0.04, "Vzz_axis": "at 40° to its shortest bond (to Mn)", "isotope": "69Ga", "quadrupole_coupling_size_MHz": 52.6, "highest_NQR_line_MHz": 26.3}, "Ga2": {"Vzz_1e21_V_per_m2": -12.6, "asymmetry": 0.05, "Vzz_axis": "at 39° to its shortest bond (to Mn)", "isotope": "69Ga", "quadrupole_coupling_size_MHz": 52.1, "highest_NQR_line_MHz": 26.1}, "C1": {"Vzz_1e21_V_per_m2": 1.55, "asymmetry": 0.05}, "C2": {"Vzz_1e21_V_per_m2": -0.74, "asymmetry": 0.2}}}, "ground_state": {"method": "r²SCAN", "program": "dft", "energy_above_hull_meV_per_atom": 46, "magnetic_order": "ferromagnetic"}, "notes_on_the_results": {"notes": ["By Löwdin's projections, Ga1's p orbital along the axis of Vzz holds 1.04 electrons, and the two across it 0.68 each on average; Ga2's p orbital along the axis of Vzz holds 1.04 electrons, and the two across it 0.68 each on average. These counts move charge from anions to cations, so they compare only between sites with like neighbours, and to about 0.03 electron. In our tests such counts followed large changes of a gradient, but not always those of about 10%.", "At V1, V2, Mn, C1 and C2, a coarser mesh of k-points may change the gradient by up to a quarter, or by 0.04 × 10²¹ V/m² where it is small."]}, "run_times": {"this_property": ["r²SCAN single point with electric field gradients, 2 runs (24 atoms, spin-polarised): 2.1 min (300 k-points) and 8.2 min (735 k-points) on 16 vCPUs (Intel Xeon).", "r²SCAN single point (24 atoms, 300 k-points, spin-polarised): 2.0 min on 16 vCPUs (Intel Xeon).", "Together these used 3.3 vCPU-hours."]}}